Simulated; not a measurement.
{"material": "amorphous Zn₅₈Ga₃₂Si₁₀ oxide", "nominal_atomic_percent": {"Ga": 14.16, "O": 55.75, "Si": 4.42, "Zn": 25.66}, "how_its_cells_were_made": "The learned potential PET-MAD-S 1.6 cooled 6 melts of about 99 atoms (starting temperature 2900 to 3200 K) at 65 to 70 K/ps, with its pressure corrected to DFT's, to 45% of their starting temperature, and then to 300 K in a few ps. VASP, in r²SCAN+rVV10 without spin, then relaxed each glass's atoms and volume at 0 K. Springs kept the hot anions from pairing. So fast a quench leaves more disorder than a real glass has, and the composition may really crystallise or unmix.", "cell": "Number 2 of 6. One cell's values scatter about the glass's.", "atoms_in_the_cell": {"Ga": 14, "O": 57, "Si": 5, "Zn": 26}, "structure": {"method": "A learned potential's quench, last relaxed in r²SCAN+rVV10 by our DFT code.", "cubic_cell_side_angstrom": 10.831, "positions_angstrom": {"Ga": [[0.34, 9.35, 4.63], [6.24, 4.61, 5.8], [8.18, 5.62, 8.28], [1.7, 5.89, 0.71], [5.75, 7.96, 8.54], [10.58, 2.53, 3.25], [8.59, 6.58, 4.07], [1.99, 3.88, 5.26], [2.93, 7.98, 9.41], [8.1, 1.6, 0.27], [4.15, 0.5, 1.59], [4.87, 6.99, 0.55], [1.11, 10.29, 1.78], [5.31, 1.34, 10.07]], "O": [[7.04, 9.27, 9.09], [9.35, 8.41, 4.45], [5.66, 3.68, 7.44], [4.27, 0.76, 3.39], [10.0, 5.62, 4.84], [0.61, 10.51, 10.83], [6.66, 7.65, 1.17], [8.33, 5.1, 10.14], [0.86, 8.33, 6.08], [8.91, 2.59, 4.09], [8.34, 10.67, 0.57], [10.63, 3.85, 1.95], [0.47, 2.93, 4.94], [4.17, 2.18, 0.59], [4.03, 8.91, 4.1], [10.49, 0.07, 5.31], [4.4, 6.76, 2.39], [8.08, 9.04, 6.68], [6.13, 2.84, 4.84], [3.08, 3.76, 3.79], [7.58, 2.96, 1.44], [0.26, 5.68, 10.41], [6.84, 2.3, 9.79], [1.67, 6.25, 2.53], [2.9, 2.49, 6.11], [3.6, 3.73, 9.27], [2.76, 9.61, 8.56], [6.54, 6.35, 8.44], [0.44, 1.12, 2.32], [7.09, 5.29, 3.97], [1.83, 2.15, 10.32], [6.96, 7.92, 4.51], [7.95, 4.82, 6.62], [2.13, 10.61, 4.76], [4.53, 0.23, 5.76], [2.92, 10.02, 1.53], [2.64, 4.32, 0.88], [9.25, 10.51, 8.55], [1.71, 5.38, 6.21], [9.9, 6.31, 8.07], [3.8, 6.67, 8.4], [9.54, 7.82, 10.28], [5.61, 0.11, 0.57], [9.04, 2.35, 6.99], [0.95, 0.65, 7.81], [4.82, 8.35, 10.11], [4.87, 5.87, 5.57], [0.88, 8.9, 2.92], [2.82, 7.24, 0.28], [7.61, 10.6, 4.61], [5.3, 5.27, 0.05], [1.02, 7.81, 8.94], [6.96, 0.55, 7.39], [5.21, 8.72, 7.0], [9.64, 2.3, 10.23], [9.1, 6.38, 2.31], [4.2, 1.02, 8.7]], "Si": [[8.0, 9.1, 5.06], [7.82, 10.08, 7.92], [3.69, 10.45, 4.48], [3.04, 3.16, 10.67], [10.6, 6.93, 9.43]], "Zn": [[1.26, 1.14, 5.91], [7.35, 3.39, 3.29], [10.1, 1.45, 8.34], [2.11, 0.42, 9.41], [6.22, 6.8, 2.96], [6.77, 4.15, 0.17], [3.95, 2.67, 7.66], [0.27, 1.67, 0.48], [10.77, 5.57, 2.93], [3.34, 6.08, 6.71], [8.33, 6.8, 0.61], [4.29, 10.29, 7.54], [0.98, 9.48, 7.58], [9.78, 4.16, 0.24], [9.71, 9.78, 10.34], [8.97, 1.1, 5.37], [0.15, 6.57, 6.28], [2.76, 8.11, 2.66], [7.25, 2.54, 7.81], [9.44, 3.85, 5.68], [4.99, 5.11, 8.91], [6.79, 9.43, 0.3], [5.11, 7.81, 5.35], [6.32, 0.91, 5.52], [3.41, 5.16, 2.69], [4.24, 2.44, 4.52]]}}, "density": {"method": "The volume that VASP's r²SCAN+rVV10 gave after the learned potential's quench.", "known_error": "It was 4% from the measured density (root mean square) in 45 oxide glasses and dense films.", "g_per_cm3": 4.87}, "thermal_conductivity": {"method": "Calculated by the harmonic theory of Allen and Feldman, in r²SCAN+rVV10 without spin, by our plane-wave PAW DFT code. That relaxed the cell's atoms again at its volume, to 0.003 eV/Å, and found its force constants by perturbation theory, at 500 eV and Γ. They were interpolated to 4×4×4 wavevectors, with the long-ranged forces of the Born charges. A mode's diffusivity sums its couplings to the others by the heat flux, and we gave that sum's delta function a Gaussian's standard deviation of 1 meV, which is four spacings of the lower half of the modes. The modes have Bose–Einstein statistics, and the structure is frozen at every temperature. Anharmonicity, the long free paths of sound waves, any electrons' heat and a film's interfaces are left out.", "known_error": "It usually reads low, and it failed its check on films. For about 55 bulk oxide glasses at room temperature, it gave a median 0.8 of the measured value, and 0.65 to 1.1 for eight in ten. About a quarter of those were measured as diffusivities, which we multiplied by our own heat capacities. For 19 oxide and nitride films the median was 0.8 too, but that range was 0.5 to 1.6, and it predicted the changes between one laboratory's films no better than assuming none. In–Zn and In–Ga–Zn oxides read 0.45 to 0.75, and no oxide of Hf or Zr could be checked. Other temperatures are nearly unchecked, and the cold values can be much lower still, as Si₃N₄'s was at 100 K.", "at_300_k_w_per_m_k": 0.74, "along_x_y_and_z_at_300_k_w_per_m_k": [0.756, 0.772, 0.692], "by_temperature_w_per_m_k": {"100 K": 0.453, "150 K": 0.575, "200 K": 0.653, "250 K": 0.704, "300 K": 0.74, "400 K": 0.784, "500 K": 0.807, "600 K": 0.822}}, "dielectric_response": {"method": "Perturbation theory in r²SCAN+rVV10 by our DFT code, on a shifted 2×2×2 mesh, with the ions' part from the harmonic modes at Γ. One soft mode can dominate that part in a cell.", "known_error": "These weren't themselves checked against measurements. In 356 oxide cells both constants were a median 2% above those of a method in VASP, whose static constant erred by about 25% against measured oxides. That one was 1.6 to 1.8 times too high for five of nine films with much La or Zr, and only 0.4 to 0.6 of the four highest measured constants, those of Nb₂O₅, SrTa₂O₆, LaLuO₃ and a bismuth borate.", "electronic_dielectric_constant": 3.52, "static_dielectric_constant": 10.5, "mean_born_charges_e": {"Ga": 2.81, "O": -1.93, "Si": 3.23, "Zn": 2.1}}, "run_times": ["r²SCAN+rVV10 relaxation, perturbation theory with a field and Allen–Feldman sums in our DFT code (102 atoms): 633 s on 16 vCPUs (AMD EPYC)."]}